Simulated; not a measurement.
{"formula": "HfNi15Sn4", "space_group": "P4/mmm", "property": "Mössbauer parameters", "of": {"nucleus": "119Sn"}, "method": {"name": "r²SCAN", "program": "dft", "known_error": "In our tests its isomer shifts missed 27 measured ones by 0.12 mm/s on average, and its splittings were typically a quarter off, and too large for tin(II)."}, "notes": ["The parameters are for atoms at rest. Velocities are for the γ ray of 23.87 keV. The splitting has the sign of eQVzz, for the excited level's tabulated quadrupole moment Q of −132 mb (Stone, IAEA, INDC(NDS)-0833, 2021). A site's number counts its element's sites in the structure's order.", "The isomer shift is against CaSnO₃ or SnO₂, from the density at the nucleus by a straight line that is fitted to the measured shifts of 27 sites. How well it ranks similar crystals hasn't been tested.", "Spin–orbit coupling is left out, which can move the gradients at and beside Hf and Sn. In our tests it moved some heavy elements' by next to nothing, and Bi's in Bi₂Se₃ by over half."], "structure": {"cell": {"a": 3.694, "c": 18.395}, "sites": [["Hf", "1a", 0, 0, 0], ["Ni", "1c", 0.5, 0.5, 0], ["Ni", "2e", 0, 0.5, 0.5], ["Ni", "2h", 0.5, 0.5, 0.2006], ["Ni", "2h", 0.5, 0.5, 0.3997], ["Ni", "4i", 0, 0.5, 0.0998], ["Ni", "4i", 0, 0.5, 0.2998], ["Sn", "2g", 0, 0, 0.2], ["Sn", "2g", 0, 0, 0.4001]], "relaxed_in": "r²SCAN", "starting_structure": "a calculated one from the Alexandria database"}, "values": {"sites": {"Sn1": {"isomer_shift_mm_per_s": 1.39, "quadrupole_splitting_mm_per_s": -0.04, "Vzz_1e21_V_per_m2": 0.49, "asymmetry": 0, "Vzz_axis": "along c"}, "Sn2": {"isomer_shift_mm_per_s": 1.4, "quadrupole_splitting_mm_per_s": -0.02, "Vzz_1e21_V_per_m2": 0.198, "asymmetry": 0, "Vzz_axis": "along c"}}, "mean_isomer_shift_mm_per_s": 1.4}, "ground_state": {"method": "r²SCAN", "program": "dft", "energy_above_hull_meV_per_atom": 6, "magnetic_order": "none"}, "notes_on_the_results": {"notes": ["By Löwdin's projections, Sn1's valence shell holds 1.46 s and 3.05 p electrons, of which the p orbital along the axis of Vzz holds 1.02 electrons, and the two across it 1.01 each on average; Sn2's valence shell holds 1.47 s and 3.03 p electrons, of which the p orbital along the axis of Vzz holds 1.01 electrons, and the two across it 1.01 each on average. These counts move charge from anions to cations, so they compare only between sites with like neighbours, and to about 0.03 electron. In our tests an imbalance of under 0.2 electron followed the gradient poorly. In a few test crystals an s electron was worth about +3.6 mm/s of shift, and a p electron −0.4."]}, "run_times": {"this_property": ["r²SCAN single point with electric field gradients, 2 runs (20 atoms): 16 s (507 k-points) and 90 s (864 k-points) on 16 vCPUs.", "r²SCAN single point (20 atoms, 900 k-points): 37 s on 16 vCPUs (AMD EPYC).", "Together these used 38 vCPU-minutes."]}}